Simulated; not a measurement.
{"formula": "Rb6Si10O23", "space_group": "P-62m", "property": "refractive index and optical absorption", "method": {"name": "r²SCAN by independent particles, moved to HSE06's gap, without excitons, local fields, phonons or spin–orbit coupling", "program": "dft", "known_error": "In our tests on 54 crystals with direct gaps over 1.2 eV, it missed the refractive index measured below the gap by 3% on average, while Abbe numbers were about a quarter too high, and absorption near the edge was often only half the measured."}, "notes": ["Coordinates of k are in the reciprocal axes of the conventional cell.", "The remaining notes are on the crystal's structure and ground state.", "A real form can lie above another if it is made at high pressure or temperature. DFT can also misrank two forms, as r²SCAN puts rutile above anatase, and hcp Co above bcc.", "The gap in r²SCAN is typically 20 to 30% too narrow, by our tests."], "values": {"refractive_index_at_long_wavelengths": 1.51, "electronic_permittivity": 2.29, "refractive_index_at_589_nm": 1.52, "refractive_index_at_589_nm_by_polarisation": {"across c": 1.53, "along c": 1.52}, "birefringence_at_long_wavelengths": 0.01, "birefringence_at_589_nm": 0.01, "abbe_number": 72, "onset_of_direct_absorption_at_1_per_μm_eV": 6.16, "onset_above_band_gap_eV": 0.4, "onset_of_direct_absorption_at_10_per_μm_eV": 8.27, "direct_absorption_at_589_nm_per_μm": 0, "efficiency_of_an_ideal_solar_cell_0.5_μm_thick_by_direct_absorption_percent": 0.0}, "structure": {"cell": {"a": 9.551, "c": 8.225}, "sites": [["Rb", "3f", 0.2387, 0, 0], ["Rb", "3g", 0.2525, 0, 0.5], ["Si", "4h", "1/3", "2/3", 0.1956], ["Si", "6i", 0.6037, 0, 0.3025], ["O", "2c", "1/3", "2/3", 0], ["O", "3g", 0.6166, 0, 0.5], ["O", "6i", 0.752, 0, 0.2219], ["O", "12l", 0.1502, 0.5706, 0.2603]], "relaxed_in": "r²SCAN", "starting_structure": "a calculated one from the Materials Project"}, "ground_state": {"method": "r²SCAN", "program": "dft", "energy_above_hull_meV_per_atom": 19, "magnetic_order": "none"}, "notes_on_the_results": {"notes": ["Every transition is moved up by 1.04 eV, which makes the least direct gap 5.94 eV, as in HSE06. The band gap in HSE06 is 5.76 eV, and without phonons nothing is absorbed between the two.", "The transition across r²SCAN's least direct gap, at a point near k = (0, 0, 0.07), is weak: its Kane energy 2|p|²/m is 0.07 eV, as a mean over polarisations (0.11 across c and 0.00 along c). That is summed over the 2 transitions within about 0.03 eV of the lowest. The first transition at that point whose mean Kane energy is 1 eV or more lies 1.64 eV higher.", "Some polarisation reaches 1 per μm at 6.04 eV, and at 6.20 eV all of them do, a spread of 0.16 eV. By axis, it is first reached at 6.20 eV across c and 6.04 eV along c.", "Up to 13 eV, the mean ε₂, smoothed by 0.1 eV, has a peak of 1.9 at 12.0 eV.", "The onsets share the error of HSE06's gap. In our tests on crystals other than halides to which it gave 4 to 6 eV, HSE06 missed 14 measured band gaps by 0.4 eV on average, nearly always too narrow, and 28 edges of absorption by as much, either way.", "The remaining notes are on the crystal's structure and ground state.", "Another structure of this formula, a measured one (COD 1528018) in space group Amm2, lies 19 meV per atom below the crystal."]}, "run_times": {"this_property": ["HSE06 single point with band energies (39 atoms, 12 k-points, bands at 5 k-points): 63 s on 16 vCPUs (AMD EPYC).", "r²SCAN single point with independent-particle optics (39 atoms, 36 k-points, 247 bands, k·p interpolation between the k-points): 2.3 min on 4 vCPUs (AMD EPYC).", "r²SCAN single point with independent-particle optics (39 atoms, 36 k-points, 1 k-point for the optics, 80 empty bands): 70 s on 4 vCPUs (AMD EPYC).", "Together these used 31 vCPU-minutes."]}}